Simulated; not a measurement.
{"fragment": "NO", "formula": "NO", "face": "C49-TiSi₂(021)", "about": "Part of a network of reactions for the thermal atomic layer deposition of TiSi2 on itself. The slab was cut from the crystal at rev-vdW-DF2's lattice (a = 3.537, b = 13.585, c = 3.572 Å), and is 8.6 Å thick, with its lowest 56% of atoms held and Si outermost. In rev-vdW-DF2 it had the lowest surface energy, by only 0.1%, of 34 endings of 9 low-index faces that aren't polar, each in its smallest cell, at chemical potentials midway between those of the film's equilibria with its two neighbouring solids. In rev-vdW-DF2's tests of this slab with Cl, CO and an adatom, a finer k-mesh than the energies' moved an energy of adsorption by up to 0.010 eV (0.7%), a wider cell (where the site was the same) by 0.01 eV (0.8%), and more held layers by 0.04 eV (3.3%), where the percentages are of those energies' mean size. By rev-vdW-DF2's static energies this ending would take up more Si even at the film's Si-poor limit, so a lone fragment here binds to a face that would probably be partly covered. The solid TiSi2 of a cycle's reactions is the usual form, against which this one's static energy is -0.015 eV an atom in rev-vdW-DF2. The film is taken to be this form of the crystal, though it may grow in another, or be amorphous.", "method": "Plane-wave PAW DFT. rev-vdW-DF2 made the structures and vibrations, from starts that learned potentials proposed, and r²SCAN+rVV10, optB88-vdW and RPBE are single points on those structures. optB88-vdW is close kin to rev-vdW-DF2, so their agreement shows little, and RPBE has no dispersion, so it binds large fragments too weakly. A star marks what is adsorbed. Each fragment is alone in its cell on a clean face, where a film that grows is crowded and rough. Energies are electronic, with no zero-point energy unless they say so. The slab is Ti30Si60, with its lowest 50 atoms held, in a cell of 1.36 nm² by 22.5 Å, with a dipole correction. Its k-mesh is 2×2 shifted for structures and 3×3 for energies, which are extrapolated from a Gaussian smearing of 0.2 eV. Each energy had a search for lower electronic states. rev-vdW-DF2's also tested for a magnet, and the other methods have spin only where it found one. Free molecules and solids were relaxed in rev-vdW-DF2 too, in cells and meshes of their own, and each method has one cutoff for them and the slab. Atoms count as bonded within 1.22 times the sum of their covalent radii plus 0.1 Å, and hollows of different stacking aren't told apart. Wavenumbers are with the slab held still, so by the reduced mass the stretch of a bond to one of its atoms is too low, by up to about half where that atom is much the lighter.", "search": "The learned potential PET-MAD relaxed 40 starts, which were made by docking it at random sites. It then tried 16 changes to the lowest. Another learned potential relaxed 48 more starts. DFT relaxed 5 of the proposed structures.", "known_errors": ["Against 9 binding energies of H, O and small molecules on Ru, Rh and Ir, derived from measurements, the mean absolute error was 0.33 eV (29% of the mean size) in rev-vdW-DF2, 0.49 (43%) in r²SCAN+rVV10, 0.33 (29%) in optB88-vdW and 0.29 (25%) in RPBE. In rev-vdW-DF2, all of them were too strong. RPBE's error is mostly that of NH₃ and two alkanes, which it binds too weakly or not at all. In rev-vdW-DF2, 7 differences between them of over 0.2 eV (0.61 on average) were 25% off, and 100% had the right sign. So rev-vdW-DF2 missed our pass mark (0.2 eV and 25%, with differences under 50% off and 85% right in sign). Trends between faces are barely tested. No measured case had a halogen, a precursor or a large ligand, or was on Mo or a compound.", "A random 75 early fragments were searched again, about three times as hard and from another seed. In rev-vdW-DF2 that found a state over 0.1 eV lower (3% of a mean formation energy) in 6 of them, by at most 0.8 eV. The larger ones among them had had about 50 to 65 starts on PET-MAD, where later ones have 112."], "first_starts_that_became_something_else_on_PET-MAD": {"N* + O*": 10}, "adsorption_energy_eV": {"reaction": "NO(g) → NO*", "unpaired_electrons_in_the_gas": 1, "rev-vdW-DF2": -2.73, "r²SCAN+rVV10": -2.7, "optB88-vdW": -2.81, "RPBE": -1.73, "range": "1.08 eV, 43% of their mean size (0.11 eV without RPBE)", "signs": "agree"}, "formation_energy_eV": {"reaction": "NH3(g) + H2O(g) → NO* + 2.5 H2(g)", "rev-vdW-DF2": 1.49, "r²SCAN+rVV10": 1.76, "optB88-vdW": 1.29, "RPBE": 2.36, "range": "1.07 eV, 62% of their mean size (0.47 eV without RPBE)", "signs": "agree"}, "desorption": {"about": "Whole, by detailed balance with an ideal gas, assuming that every collision sticks with no barrier, on 15 sites a nm². It may react sooner. The adsorbate's atoms vibrate harmonically on a rigid slab, with imaginary modes and those under 50 cm⁻¹ raised to that, which understates the entropy of what is loosely bound.", "°C": [200, 300, 400], "rev-vdW-DF2_zero_point_change_on_adsorbing_eV": 0.05, "free_energy_of_adsorption_at_10_Pa_eV": {"rev-vdW-DF2": [-1.47, -1.21, -0.95], "r²SCAN+rVV10": [-1.44, -1.18, -0.92], "optB88-vdW": [-1.54, -1.28, -1.03], "RPBE": [-0.47, -0.21, 0.05]}, "log10_rate_constant_per_s": {"rev-vdW-DF2": [-11.5, -6.5, -3.0], "r²SCAN+rVV10": [-11.1, -6.2, -2.8], "optB88-vdW": [-12.3, -7.2, -3.6], "RPBE": [-0.9, 2.3, 4.4], "range": [11.4, 9.5, 8.0], "range_without_RPBE": [1.2, 1.0, 0.8]}}, "in_rev-vdW-DF2": {"bonded": "N to 1 Si and 2 Ti; O to 1 Si and 1 Ti", "bonds_to_the_slab_Å": {"N1–Si(s)": [1.81], "N1–Ti(s)": [2.11, 2.2], "O2–Si(s)": [1.77], "O2–Ti(s)": [2.19]}, "own_bonds_Å": {"N1–O2": 1.5}, "bader_charge_e": -2.1, "bader_charges_e": {"N1": -1.1, "O2": -0.99}, "work_function_eV": {"clean": 4.95, "with_it": 4.86}, "d_band_centre_of_the_bonded_atoms_when_clean_eV": 1.01, "largest_move_of_a_slab_atom_Å": 0.99, "wavenumbers_cm-1": "243 281 333 504 617 648", "poses_and_their_eV_above_it_on_the_structures_mesh": [["N to 1 Si and 2 Ti; O to 1 Si and 1 Ti", 0.0], ["N to 1 Si and 2 Ti; O to 1 Ti", 0.19], ["N to 1 Si and 2 Ti; O to 1 Si and 1 Ti", 0.19]], "structure_Å": "N1 0.00 0.00 -0.09; O2 -0.12 -1.27 0.70; Ti(s) -1.67 0.52 -1.26; Ti(s) 0.86 -1.68 -1.21; Si(s) 1.69 0.59 0.18; Si(s) -1.57 -2.11 0.12"}, "notes_on_the_results": {"doubts": ["It moves an atom of the slab by 0.99 Å, so it doesn't simply lie on the face as that was cut."]}, "run_times": ["a search for a fragment's poses with the learned potential PET-MAD (92 atoms): 150 s on 16 vCPUs (AMD EPYC).", "relaxations with a learned potential, and not DFT (92 atoms): 7 s on one shared H100.", "rev-vdW-DF2 relaxation of a slab, 6 runs (90 to 92 atoms): 48 to 899 s each on 16 vCPUs (AMD EPYC, Intel Xeon).", "rev-vdW-DF2 single point on a slab, with a search for lower electronic states, 3 runs (90 to 92 atoms): 19 to 514 s each on 16 vCPUs (AMD EPYC, Intel Xeon).", "r²SCAN+rVV10 single point on a slab, with a search for lower electronic states, 2 runs (90 to 92 atoms): 104 to 239 s each on 16 vCPUs (AMD EPYC, Intel Xeon).", "optB88-vdW single point on a slab, with a search for lower electronic states, 2 runs (90 to 92 atoms): 46 to 86 s each on 16 vCPUs (AMD EPYC).", "RPBE single point on a slab, with a search for lower electronic states, 2 runs (90 to 92 atoms): 45 to 59 s each on 16 vCPUs (AMD EPYC, Intel Xeon).", "rev-vdW-DF2 force constants of an adsorbate by finite differences in the DFT code (92 atoms): 145 s on 16 vCPUs (AMD EPYC)."]}